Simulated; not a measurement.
{"formula": "MoCr2Si6", "space_group": "C222", "property": "Pockels effect", "method": {"name": "r²SCAN perturbation theory for χ⁽²⁾, the Raman tensors, the Born charges and the vibrations at Γ, in a clamped cell at 0 K and at low optical frequency", "program": "The DFT code, with our own scripts for combining those by Veithen, Gonze and Ghosez's formula", "known_error": "The error of these figures isn't known, since our tests against measurement counted no such run."}, "notes": ["The remaining notes are on the crystal's structure and ground state.", "r²SCAN puts the magnetic metals Cr, Fe and Co too low in energy beside many of their compounds, so one that has been made can seem unstable, most of all where that element is among its competing phases.", "In an intermetallic compound, boride, carbide or silicide of a transition metal, the gap in r²SCAN can be too wide as well as too narrow."], "caution": "Some of these results are doubtful; see the notes after them.", "values": {"largest_r_pm_per_V": null, "largest_n3r_pm_per_V": null, "largest_n3r_over_the_permittivity_along_the_field_pm_per_V": null}, "structure": {"cell": {"a": 4.468, "b": 7.693, "c": 6.399}, "sites": [["Mo", "2a", 0, 0, 0], ["Cr", "4k", 0.25, 0.25, 0.6649], ["Si", "4g", 0, 0.3335, 0], ["Si", "8l", 0.2442, 0.4154, 0.3392]], "relaxed_in": "r²SCAN", "starting_structure": "a calculated one from the Alexandria database"}, "ground_state": {"method": "r²SCAN", "program": "dft", "energy_above_hull_meV_per_atom": 48, "magnetic_order": "none"}, "notes_on_the_results": {"notes": ["This run failed a check, so its figures are only in these notes, as calculated, and aren't given as values. In r²SCAN the least direct gap is only 0.66 eV, under our limit of 0.7 eV, below which a response of third order depends strongly on the gap, and may not be converged.", "The electrons' response keeps r²SCAN's own gap, which is about 0.7 eV on its k-mesh, though a mesh can miss the band edges. The cell is clamped, as above its acoustic resonances, so the part that a piezoelectric strain adds is left out.", "r in pm/V, with its electrons' and its ions' parts in brackets, and x, y and z along a, b and c: r₄₁ = +0.88 (+0.39, +0.49), r₆₃ = +0.36 (+0.35, +0.01), r₅₂ = +0.01 (+0.41, −0.40), and symmetry gives the rest.", "The largest coefficient for any polarisation of the light and direction of the field is 0.88 pm/V, for light polarised at θ = 45° from z and φ = 90° from x, and a field along a. The clamped permittivity along that field is 57.1.", "Of that coefficient, taken as positive, the electrons give +0.39 pm/V and the ions +0.49. The ions' largest parts come from the vibrations at 261 cm⁻¹ (+0.52 pm/V, with its kinetic energy 61% on Si and 33% on Cr) and 290 cm⁻¹ (+0.22 pm/V, with 84% on Cr and 14% on Si).", "The electrons' refractive index n at low frequency is 5.267 for light polarised along a, 5.373 along b and 4.946 along c. A field E changes the refractive index n by −n³rE/2.", "The product n³r reaches 121 pm/V, for about the same light and field as r.", "The ratio of n³r to the clamped permittivity along the field reaches 2.12 pm/V, for about the same light and field as r."]}, "run_times": {"this_property": ["r²SCAN DFPT Raman tensors and χ⁽²⁾ with their ground state (9 atoms, 100 k-points, 384-point k-mesh for the density and further k-points of its own for the field's response): 2.2 min on 16 vCPUs (AMD EPYC).", "r²SCAN DFPT Γ-point phonons, permittivity and Born charges with their ground state (9 atoms, 360 k-points, further k-points of its own for the field's response): 86 s on 16 vCPUs (Intel Xeon).", "Together these used 58 vCPU-minutes."]}}